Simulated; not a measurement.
{"formula": "Cs2NaC6N9", "space_group": "P6_3/m", "property": "electronic permittivity and Born charges", "method": {"name": "HSE06 perturbation theory, with the ions held, on the structure from r²SCAN", "program": "dft", "known_error": "In our tests of HSE06 on 19 crystals without moments, the electronic permittivity was typically 2% from the measured one, and at worst 35% too low."}, "notes": ["The indices and the reflectance, at normal incidence, hold well below the gap and above the vibrations, and the polarisability is by Clausius and Mossotti's relation. A single permittivity is a mean over directions, and the single index and the reflectance follow from the mean electronic permittivity. The principal indices are listed lowest first, and the birefringence is their spread.", "Tensors have x along a and y in the plane of a and b, and a Born tensor is that of the atom at its site's listed position, with a row for each direction of the field. An element's sites are numbered in the structure's order.", "The structure's stability wasn't tested in HSE06.", "The remaining notes are on the crystal's structure and ground state.", "The gap in r²SCAN is typically 20 to 30% too narrow, by our tests."], "values": {"electronic_permittivity": 2.49, "refractive_index": 1.58, "principal_refractive_indices": [1.462, 1.462, 1.787], "birefringence": 0.326, "reflectance_below_the_gap": 0.05, "electronic_polarisability_Å3_per_formula_unit": 24.8, "electronic_permittivity_tensor": [[2.14, 0, 0], [0, 2.14, 0], [0, 0, 3.19]], "born_charges_e": [{"site": "Cs", "mean": 1.4, "tensor": [[1.34, 0.02, 0], [-0.02, 1.34, 0], [0, 0, 1.54]]}, {"site": "Na", "mean": 1.28, "tensor": [[1.08, -0.06, 0], [0.06, 1.08, 0], [0, 0, 1.69]]}, {"site": "C", "mean": 1.16, "tensor": [[0.5, -0.04, -0.76], [-0.03, 0.36, 0.16], [-1.01, 0.21, 2.62]]}, {"site": "N1", "mean": -1.42, "tensor": [[-0.45, 0.13, 0], [0.11, -0.7, 0], [0, 0, -3.12]]}, {"site": "N2", "mean": -1.13, "tensor": [[-0.76, -0.06, -0.16], [-0.06, -0.78, -0.19], [-0.24, -0.3, -1.85]]}]}, "structure": {"cell": {"a": 7.01, "c": 14.721}, "sites": [["Cs", "4f", "1/3", "2/3", 0.0716], ["Na", "2b", 0, 0, 0], ["C", "12i", 0.1442, 0.3403, 0.6726], ["N", "6h", 0.357, 0.2907, 0.25], ["N", "12i", 0.13, 0.8025, 0.5984]], "relaxed_in": "r²SCAN", "starting_structure": "a calculated one from the Materials Project"}, "ground_state": {"method": "r²SCAN", "program": "dft", "energy_above_hull_meV_per_atom": 118, "magnetic_order": "none"}, "run_times": {"this_property": ["HSE06 single point (36 atoms, 4 k-points): 15 s on 16 vCPUs (Intel Xeon).", "HSE06 DFPT permittivity and Born charges with their ground state (36 atoms, 4 k-points, further k-points of its own for the field's response): 71 s on 16 vCPUs (Intel Xeon).", "Together these used 23 vCPU-minutes."]}}